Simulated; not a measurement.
{"formula": "Sc2HfPd5", "space_group": "Pbam", "property": "plasma frequency and Fermi velocity", "method": {"name": "r²SCAN", "program": "The DFT code and BoltzTraP2 26.3.1", "known_error": "In our tests on 28 metals, its plasma frequencies missed the measured ones by 13% in the median and were mostly too high, most of all in the magnets Fe and FeSn, at 1.7 and 2.6 times the measured."}, "notes": ["BoltzTraP2 interpolated the bands from 920 irreducible k-points. The sums over the Fermi surface are at 300 K, without spin–orbit coupling. The plasma frequency is Drude's, unscreened. All electrons are taken to have one mean free path λ, which isn't calculated. Correlations that make electrons heavier are left out."], "values": {"plasma_frequency_eV": 3.7, "rms_fermi_velocity_1e5_m_per_s": 4.16, "resistivity_times_mean_free_path_1e-16_ohm_m2": 16.0, "lowest_plasma_frequency_eV": 3.3, "highest_plasma_frequency_eV": 3.91, "resistivity_times_mean_free_path_along_best_axis_1e-16_ohm_m2": 14.7, "resistivity_times_mean_free_path_along_worst_axis_1e-16_ohm_m2": 19.3}, "structure": {"cell": {"a": 5.6, "b": 10.814, "c": 4.488}, "sites": [["Sc", "4g", 0.153, 0.3546, 0], ["Hf", "2b", 0, 0, 0.5], ["Pd", "2d", 0, 0.5, 0.5], ["Pd", "4g", 0.1687, 0.1036, 0], ["Pd", "4h", 0.1259, 0.7518, 0.5]], "relaxed_in": "r²SCAN", "starting_structure": "a calculated one from the Alexandria database"}, "ground_state": {"method": "r²SCAN", "program": "dft", "energy_above_hull_meV_per_atom": 52, "magnetic_order": "none"}, "notes_on_the_results": {"notes": ["The plasma frequency is 3.91 eV along b, 3.87 along a and 3.30 along c, with a root mean square of 3.70. On their own k-mesh, these sums have 0.51 states per eV and atom at the Fermi level.", "The resistivity times λ is 14.7 × 10⁻¹⁶ Ω m² along a, 14.8 along b and 19.3 along c, with a harmonic mean of 16.0."]}, "run_times": {"this_property": ["r²SCAN single point with band energies, 8 runs (16 atoms, 168 k-points): from 19 s (bands at 56 k-points) to 81 s (bands at 460 k-points) on 16 vCPUs (Intel Xeon), summing to 7.0 min.", "BoltzTraP2, band interpolation and Boltzmann transport, 4 runs (16 atoms): from 3 s (8 bands, 56 irreducible k-points) to 7 s (10 bands, 920 irreducible k-points) on 4 vCPUs (AMD EPYC), summing to 20 s.", "Together these used 1.9 vCPU-hours."]}}